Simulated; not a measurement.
{"formula": "V4InC2S", "space_group": "P-6m2", "property": "a calculation that gave no result", "of": {"calculation": "magnetocrystalline anisotropy", "settings": {"functional": "r2SCAN", "self-consistent": false}}, "method": {"name": "magnetocrystalline anisotropy, for the crystal as relaxed in r²SCAN", "program": "dft"}, "caution": "The crystal's structure or ground state is in some doubt; see the notes after the results.", "structure": {"cell": {"a": 3.058, "c": 12.057}, "sites": [["V", "2g", 0, 0, 0.3653], ["V", "2h", "1/3", "2/3", 0.1933], ["In", "1a", 0, 0, 0], ["C", "2i", "2/3", "1/3", 0.2737], ["S", "1d", "1/3", "2/3", 0.5]], "relaxed_in": "r²SCAN", "starting_structure": "a calculated one from the Open Quantum Materials Database"}, "ground_state": {"method": "r²SCAN", "program": "dft", "energy_above_hull_meV_per_atom": 64, "magnetic_order": "ferromagnetic", "kind_of_order_is_decided_in_this_method": false}, "notes_on_the_results": {"notes": ["The anisotropy is not settled, since its moments vanish in this functional.", "The remaining notes are on the crystal's structure and ground state.", "The magnetic order is undecided, since the lowest states are too close to rank with confidence. DFT often gives a metal weak moments that the real one lacks, so this one's may not be real."]}, "run_times": {"this_calculation": ["r²SCAN single point with force-theorem magnetic anisotropy, stopped by an error, 3 runs (8 atoms, 432 k-points, spin-polarised): 27 to 54 s each on 16 vCPUs (AMD EPYC), summing to 2.1 min."]}}